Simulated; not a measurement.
{"formula": "C7H7Br2N", "space_group": "P2_1/c", "property": "refractive index and optical absorption", "method": {"name": "r²SCAN+rVV10 by independent particles, moved to HSE06's gap, without excitons, local fields, phonons or spin–orbit coupling", "program": "dft", "known_error": "In our tests on three crystals of molecules or rare-gas atoms the refractive index was 6 to 9% too high, partly because their relaxed cells are denser than the measured ones."}, "notes": ["Local fields, which are strong in a molecule or a molecular ion, would lower the index most along its bonds, and can halve the birefringence.", "The onsets rest on HSE06's gap, which is too narrow in such crystals, and leave out excitons, which lower a real edge and so take back much of that error, or reverse it. In our two tests, that gap lay 0.3 and 0.4 eV above the measured edge of absorption.", "Coordinates of k are in the reciprocal axes of the conventional cell.", "The remaining notes are on the crystal's structure and ground state.", "In a crystal of molecules, the gap in r²SCAN+rVV10 was typically 35 to 45% narrower than by G₀W₀ in our tests."], "values": {"refractive_index_at_long_wavelengths": 1.82, "electronic_permittivity": 3.33, "refractive_index_at_589_nm": 1.87, "refractive_index_at_589_nm_by_polarisation": {"at 3° from c": 1.74, "along b": 1.86, "nearly perpendicular to the bc plane": 2.02}, "birefringence_at_long_wavelengths": 0.241, "birefringence_at_589_nm": 0.282, "abbe_number": 23, "onset_of_direct_absorption_at_1_per_μm_eV": 4.45, "onset_above_band_gap_eV": 0.05, "onset_of_direct_absorption_at_10_per_μm_eV": 4.58, "direct_absorption_at_589_nm_per_μm": 0, "efficiency_of_an_ideal_solar_cell_0.5_μm_thick_by_direct_absorption_percent": 0.0}, "structure": {"cell": {"a": 9.229, "b": 12.612, "c": 7.254, "beta": 110.53}, "sites": [["C", "4e", 0.0482, 0.1468, 0.3421], ["C", "4e", 0.0606, 0.6823, 0.6436], ["C", "4e", 0.074, 0.7076, 0.1476], ["C", "4e", 0.1789, 0.1982, 0.3352], ["C", "4e", 0.1823, 0.1912, 0.8386], ["C", "4e", 0.1878, 0.615, 0.6276], ["C", "4e", 0.3208, 0.1333, 0.8322], ["H", "4e", 0.0412, 0.0608, 0.3385], ["H", "4e", 0.1469, 0.5391, 0.5565], ["H", "4e", 0.1778, 0.6709, 0.1394], ["H", "4e", 0.2595, 0.6559, 0.5593], ["H", "4e", 0.2773, 0.1539, 0.3276], ["H", "4e", 0.2978, 0.0498, 0.7971], ["H", "4e", 0.3756, 0.1709, 0.7388], ["N", "4e", 0.0652, 0.1321, 0.8494], ["Br", "4e", 0.3348, 0.5775, 0.8937], ["Br", "4e", 0.484, 0.1351, 0.0983]], "relaxed_in": "r²SCAN+rVV10", "starting_structure": "a measured one from the Crystallography Open Database"}, "ground_state": {"method": "r²SCAN+rVV10", "program": "dft", "energy_above_hull_meV_per_atom": 240, "magnetic_order": "none"}, "notes_on_the_results": {"notes": ["Every transition is moved up by 0.84 eV, which makes the least direct gap 4.44 eV, as in HSE06. The band gap in HSE06 is 4.41 eV, and without phonons nothing is absorbed between the two.", "The transition across r²SCAN+rVV10's least direct gap, at a point near k = (0.53, 0, −0.3), is weak: its Kane energy 2|p|²/m is 0.50 eV, as a mean over polarisations. The first transition at that point whose mean Kane energy is 1 eV or more lies 0.50 eV higher.", "Some polarisation reaches 1 per μm at 4.44 eV, and at 4.61 eV all of them do, a spread of 0.16 eV. The first polarisation lies along b and the last at 5° from c, 90° apart.", "Up to 11 eV, the mean ε₂, smoothed by 0.1 eV, has peaks of 3.9 at 5.0 eV, 2.7 at 6.2 eV and 2.4 at 7.6 eV.", "The remaining notes are on the crystal's structure and ground state.", "Its volume ends 7% smaller than in the measured structure from which it began. The calculation leaves out thermal and zero-point expansion."]}, "run_times": {"this_property": ["HSE06 single point with band energies (68 atoms, 8 k-points, bands at 7 k-points): 41 s on 32 vCPUs (Intel Xeon).", "r²SCAN+rVV10 single point with independent-particle optics (68 atoms, 24 k-points, 288 bands, k·p interpolation between the k-points): 41 s on 16 vCPUs (AMD EPYC).", "r²SCAN+rVV10 single point with independent-particle optics (68 atoms, 24 k-points, 1 k-point for the optics, 108 empty bands): 40 s on 16 vCPUs (Intel Xeon).", "Together these used 43 vCPU-minutes."]}}